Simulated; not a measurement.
{"step": "SiCl3N(CH3)2* → N(CH3)2* + SiCl3*", "face": "Ti₅Si₃(0001)", "about": "Part of a network of reactions for the thermal atomic layer deposition of Ti5Si3 on itself. The slab was cut from the crystal at rev-vdW-DF2's lattice (a = 7.444, c = 5.105 Å), and is 7.7 Å thick, with its lowest 53% of atoms held and Si and Ti outermost. In rev-vdW-DF2 it had the lowest surface energy of 13 endings of 3 low-index faces that aren't polar, each in its smallest cell, at chemical potentials midway between those of the film's equilibria with its two neighbouring solids. It's a magnet in rev-vdW-DF2, with up to 0.3 μB on an atom, and the learned potentials that proposed its structures take no spin. In rev-vdW-DF2's tests of this slab with Cl, CO and an adatom, a finer k-mesh than the energies' moved an energy of adsorption by up to 0.005 eV (0.2%), and more held layers by 0.08 eV (3.8%), where the percentages are of those energies' mean size. The moments lie in the slab's held underside, and the calculated crystal has none. They vary by a few μB a cell with the method and the k-mesh, at little cost in energy. r²SCAN+rVV10 would make the clean slab a stronger magnet, and 10 meV an atom lower than without spin, but that state isn't used.", "method": "Plane-wave PAW DFT in our DFT code. rev-vdW-DF2 made the structures and vibrations, from starts that learned potentials proposed, and r²SCAN+rVV10, optB88-vdW and RPBE are single points on those structures. optB88-vdW is close kin to rev-vdW-DF2, so their agreement shows little, and RPBE has no dispersion, so it binds large fragments too weakly. A star marks what is adsorbed. Each fragment is alone in its cell on a clean face, where a film that grows is crowded and rough. Energies are electronic, with no zero-point energy unless they say so. The slab is Ti54Si36, with its lowest 48 atoms held, in a cell of 1.44 nm² by 27.5 Å, with a dipole correction. Its k-mesh is 2×2 shifted for structures and 3×3 shifted for energies, which are extrapolated from a Gaussian smearing of 0.2 eV. Each energy had a search for lower electronic states. rev-vdW-DF2's also tested for a magnet, and the other methods have spin only where it found one. Wavenumbers are with the slab held still, so by the reduced mass the stretch of a bond to one of its atoms is too low, by up to about half where that atom is much the lighter. Reactants and products are each at their lowest found, and apart, from runs that aren't among those timed here. For a metal complex that any cycle doses, a whole silane, H2, O2, O3 and N2O, that is only among the forms in which it lands from the gas. Free molecules and solids were relaxed in rev-vdW-DF2 too, in cells and meshes of their own, and each method has one cutoff for them and the slab. Atoms count as bonded within 1.22 times the sum of their covalent radii plus 0.1 Å, and hollows of different stacking aren't told apart.", "search": "The learned potential PET-MAD began 36 scans and 80 guesses with the bonds half made, and refined the lowest, which it also tried at 24 other places. Another learned potential climbed from 32 copies of the lowest tops. DFT tried 2 of the lowest paths, and a lower one may exist. Moves between sites and conformers are taken to be faster than the step. One calculator jumped between all these structures, which is the likely cause of any warning on its trajectory's energy.", "known_errors": ["Against 15 barriers of small molecules on Ru, Rh, Ir and NiAl, derived from measurements (three are those of functionals that match molecular beams, one of them RPBE), the mean absolute error was 0.41 eV (46% of the mean size) in rev-vdW-DF2, 0.50 (55%) in r²SCAN+rVV10, 0.35 (39%) in optB88-vdW and 0.16 (18%) in RPBE. On average rev-vdW-DF2 put the 7 from the gas 0.56 eV (77%) too low, the 5 splittings on the surface 0.29 eV (31%) too low and the 3 recombinations 0.28 eV (22%) too high. In rev-vdW-DF2, 29 differences between them of over 0.2 eV (0.87 on average) were 58% off, and 86% had the right sign. So rev-vdW-DF2 missed our pass mark (0.2 eV and 25%, with differences under 50% off and 85% right in sign). RPBE met it. Trends between faces are barely tested. No measured case had a halogen, a precursor or a large ligand, or was on Mo or a silicide.", "A random 162 steps were searched again on PET-MAD alone, about three times as hard and from another seed. In rev-vdW-DF2 its top was over 0.1 eV lower (about 14% of a typical barrier) in 24, and that much higher in 11. Only 10 of the lower ones were converged saddles that lead to the products, and those were at most 0.5 eV lower.", "As a test of the program alone, VASP made r²SCAN+rVV10 single points on the same structures for 1099 steps of smaller fragments without spin. Its barriers differed from our DFT code's by a mean 0.004 eV (0.6% of their mean size), and by at most 0.03."], "outcome": "The top is a saddle that was converged on DFT's forces, with a negative curvature along its mode. DFT relaxations from its two sides gave the structures before and after it. Those could stop at 0.05 eV/Å, so either may be a shelf and no true minimum. It's the highest point of a path of several stages, not all of which DFT followed.", "top_above_the_reactants_eV": {"rev-vdW-DF2": 0.41, "r²SCAN+rVV10": 0.69, "optB88-vdW": 0.44, "RPBE": 0.56, "range": "0.28 eV, 53% of their mean size (0.28 eV without RPBE)"}, "top_above_the_free_molecule_eV": {"rev-vdW-DF2": -0.69, "r²SCAN+rVV10": -0.45, "optB88-vdW": -0.71, "RPBE": 1.0, "range": "1.71 eV, 240% of their mean size (0.26 eV without RPBE)", "signs": "differ, but only by RPBE's"}, "reaction_energy_eV": {"rev-vdW-DF2": -2.77, "r²SCAN+rVV10": -2.85, "optB88-vdW": -2.59, "RPBE": -2.28, "range": "0.57 eV, 22% of their mean size (0.26 eV without RPBE)", "signs": "agree"}, "rates": {"about": "By transition-state theory, at kT/h over the highest in free energy of the top and the two sides, with no tunnelling, diffusion or count of equivalent paths. Where two fragments meet, a constant is per site, and is to be multiplied by both coverages. The adsorbate's atoms vibrate harmonically on a rigid slab, with imaginary modes and those under 50 cm⁻¹ raised to that, which understates the entropy of what is loosely bound.", "°C": [200, 300, 400], "forward": {"rev-vdW-DF2_zero_point_change_to_the_top_eV": -0.1, "rev-vdW-DF2_prefactor_over_the_top_at_300_°C_per_s": "2.0e+13", "log10_rate_constant_per_s": {"rev-vdW-DF2": [9.9, 10.5, 11.0], "r²SCAN+rVV10": [6.9, 8.1, 9.0], "optB88-vdW": [9.5, 10.2, 10.8], "RPBE": [8.3, 9.2, 9.9], "range": [3.0, 2.4, 2.0], "range_without_RPBE": [3.0, 2.4, 2.0]}}, "backward": {"rev-vdW-DF2_zero_point_change_to_the_top_eV": -0.02, "rev-vdW-DF2_prefactor_over_the_top_at_300_°C_per_s": "1.0e+14", "log10_rate_constant_per_s": {"rev-vdW-DF2": [-19.7, -13.8, -9.6], "r²SCAN+rVV10": [-23.6, -16.9, -12.3], "optB88-vdW": [-18.2, -12.5, -8.5], "RPBE": [-16.1, -10.8, -7.1], "range": [7.5, 6.1, 5.2], "range_without_RPBE": [5.4, 4.4, 3.8]}}, "from_the_gas": {"about": "Of an ideal gas that is trapped at every collision, and then either leaves or takes this step, on 15 sites a nm².", "collisions_per_site_and_s_at_10_Pa": [6000.0, 5500.0, 5100.0], "log10_chance_per_collision": {"rev-vdW-DF2": [0.0, 0.0, -0.2], "r²SCAN+rVV10": [-0.5, -1.2, -1.6], "optB88-vdW": [0.0, 0.0, -0.2], "RPBE": [-15.9, -13.9, -12.5], "range": [15.9, 13.9, 12.3], "range_without_RPBE": [0.5, 1.2, 1.4]}}}, "in_rev-vdW-DF2": {"apart": {"SiCl3N(CH3)2*": "N to 1 Ti; Cl to 2 Ti", "N(CH3)2*": "C to 1 Ti (×2); H to 1 Ti (×2); N to 3 Ti", "SiCl3*": "Cl to 1 Ti (×3); Si to 3 Ti"}, "along_the_path": {"before": {"eV_against_the_top_on_the_structures_mesh": -0.61, "parting_N5–Si10_Å": 1.92, "bonded": "N to 1 Ti; Si to 1 Si and 2 Ti; Cl to 1 Ti (×2)"}, "top": {"eV_against_the_top_on_the_structures_mesh": 0.0, "parting_N5–Si10_Å": 2.81, "bonded": "N to 1 Ti; Si to 1 Si and 2 Ti; Cl to 1 Ti (×2)"}, "after": {"eV_against_the_top_on_the_structures_mesh": -1.89, "parting_N5–Si10_Å": 5.54, "bonded": "C to 1 Ti (×2); H to 1 Ti (×2); N to 3 Ti; Si to 1 Si and 2 Ti; Cl to 1 Ti (×2)"}}, "at_the_top": {"bonds_to_the_slab_Å": {"N5–Ti(s)": [2.11], "Si10–Si(s)": [2.63], "Si10–Ti(s)": [2.71, 2.72], "Cl11–Ti(s)": [2.41], "Cl12–Ti(s)": [2.41]}, "own_bonds_Å": {"C1–N5": 1.47, "N5–C6": 1.47, "Si10–Cl11": 2.4, "Si10–Cl12": 2.4, "Si10–Cl13": 2.1}, "bader_charge_e": -1.38, "bader_charges_e": {"C1": 0.29, "N5": -1.08, "C6": 0.29, "Si10": 1.04, "Cl11": -0.63, "Cl12": -0.63, "Cl13": -0.69}, "work_function_eV": {"clean": 4.54, "with_it": 4.66}, "d_band_centre_of_the_bonded_atoms_when_clean_eV": 0.95, "moment_of_the_cell_μB": {"clean": 2.07, "with_it": 1.16}, "largest_move_of_a_slab_atom_Å": 0.53, "wavenumbers_cm-1": "231i 49 59 65 79 94 132 132 137 182 192 197 199 220 254 270 276 290 299 469 493 863 1010 1060 1094 1097 1185 1379 1398 1414 1428 1431 1446 2867 2867 2926 2929 3006 3007", "structure_Å": "C1 0.00 0.00 2.95; H2 0.99 -0.44 3.19; H3 -0.50 0.22 3.91; H4 0.16 0.94 2.41; N5 -0.82 -0.91 2.14; C6 -1.20 -2.08 2.95; H7 -1.64 -1.76 3.91; H8 -0.33 -2.72 3.19; H9 -1.94 -2.70 2.41; Si10 -3.26 0.49 2.08; Cl11 -2.25 2.67 2.27; Cl12 -4.64 -1.47 2.27; Cl13 -3.27 0.50 4.18; Ti(s) 0.03 -1.41 0.28; Ti(s) -4.62 -0.63 0.01; Ti(s) -2.97 2.23 0.01; Si(s) -2.11 -0.17 -0.19"}}, "notes": ["SiCl3N(CH3)2* is taken as it lands from the gas, with no full bond from its Si to the slab. A form with one may be much lower, and may be the one in which it lands on another face.", "In RPBE the reactant lies above the free molecule at this structure, so that method's rates here mean little."], "doubts": ["Some of these results are doubtful; see the notes after them."], "notes_on_the_results": {"doubts": ["SiCl3N(CH3)2* has no spin in r²SCAN+rVV10, which would make the slab a stronger magnet. Its energy includes rev-vdW-DF2's change with spin less the clean slab's, of -0.02 eV.", "SiCl3N(CH3)2* had the program's warning on its electronic state: unconfirmed state.", "N(CH3)2* has no spin in r²SCAN+rVV10, which would make the slab a stronger magnet. Its energy includes rev-vdW-DF2's change with spin less the clean slab's, of -0.04 eV.", "N(CH3)2* had the program's warning on its electronic state: unconfirmed state.", "SiCl3* has no spin in r²SCAN+rVV10, which would make the slab a stronger magnet. Its energy includes rev-vdW-DF2's change with spin less the clean slab's, of -0.01 eV.", "SiCl3* had the program's warning on its electronic state: unconfirmed state.", "The top has no spin in r²SCAN+rVV10, which would make the slab a stronger magnet. Its energy includes rev-vdW-DF2's change with spin less the clean slab's, of -0.02 eV.", "The top had the program's warning on its electronic state: unconfirmed state."]}, "run_times": ["a search for a fragment's poses with the learned potential PET-MAD (103 atoms): 1,429 s on 16 vCPUs (AMD EPYC).", "a search for a step's saddles with the learned potential PET-MAD (103 atoms): 5,948 s on 16 vCPUs (AMD EPYC).", "rev-vdW-DF2 search for a saddle and its ends in our DFT code, with the learned potential PET-MAD choosing the steps (103 atoms): 11,151 s on 16 vCPUs (Intel Xeon).", "rev-vdW-DF2 relaxation of a slab in our DFT code (90 atoms): 360 s on 16 vCPUs (AMD EPYC).", "rev-vdW-DF2 single point on a slab in our DFT code, with a search for lower electronic states, 4 runs (90 to 103 atoms): 103 to 3,225 s each on 16 vCPUs (AMD EPYC, Intel Xeon).", "r²SCAN+rVV10 single point on a slab in our DFT code, with a search for lower electronic states, 2 runs (90 to 103 atoms): 168 to 251 s each on 16 vCPUs (AMD EPYC).", "optB88-vdW single point on a slab in our DFT code, with a search for lower electronic states (90 atoms): 2,312 s on 16 vCPUs (Intel Xeon).", "RPBE single point on a slab in our DFT code, with a search for lower electronic states (90 atoms): 973 s on 16 vCPUs (AMD EPYC).", "searches for saddles and their ends with a learned potential, and not DFT (103 atoms): 29 s on one shared H100.", "rev-vdW-DF2 single point on a slab in our DFT code, with a search for lower electronic states (103 atoms): 1,896 s on 32 vCPUs (Intel Xeon).", "optB88-vdW single point on a slab in our DFT code, with a search for lower electronic states (103 atoms): 584 s on 32 vCPUs (AMD EPYC).", "RPBE single point on a slab in our DFT code, with a search for lower electronic states (103 atoms): 400 s on 32 vCPUs (AMD EPYC).", "rev-vdW-DF2 force constants of an adsorbate by finite differences in our DFT code, 3 runs (103 atoms): 965 to 2,227 s each on 16 vCPUs (AMD EPYC, Intel Xeon)."]}